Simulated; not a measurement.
{"material": "amorphous SiO₂/largely crystalline HfO₂ with an oxide layer of 75% Ag and 25% Ti", "family": "dipole layers between amorphous silica and largely crystalline hafnia", "design": {"dopant": "Ag", "codopant": "Ti", "share": 25}, "added_cations_1e14_per_cm2": {"Ag": 5.44, "Ti": 1.81}, "method": "Learned potentials made this structure. NEP89 quenched the two films, and PET-MAD relaxed them, and then, with every mass set to 25 u, melted the middle of the stack at 5000 K, held it at 3200 K for 4.5 ps, cooled it to 1400 K in 9 ps and then to 100 K, and relaxed it. r²SCAN at 500 eV (PAW, Γ point, dipole correction) then relaxed it for up to 12 steps, towards 0.12 eV/Å. Atoms tagged 0 stayed where the potentials put them, and those tagged 2 moved as one body. The undoped stacks' and crystalline oxides' values were calculated beforehand in the DFT code, with the same PAW files. A threshold shift is the vacuum step of a blank, which is the same stack with a layer of HfO₂, less this stack's.", "check_against_measurements": "This method missed its check: for six elements, differences between mean shifts were 0.32 V off, where 0.25 was allowed and predicting no change gives 0.44. That supports a large change's direction, and not its size. The other quantities are unchecked. No measured shift was compared for Ag. Measured with Ti alone, in other stacks: about +0.25 V for 1 nm of its oxide (Maeng et al., Applied Physics Letters 96, 082905, 2010).", "limits": "There is no silicon channel, gate metal or fixed charge, and the layer was put at the interface by hand. The potentials have no explicit long-range electrostatics. PET-MAD's energies favour large dipoles more than r²SCAN's do, so it probably exaggerates differences between layers. The slab's free faces can set its gap. The melt's height is fixed by an assumed volume for each oxide, which the added thickness mostly repeats.", "note": "This is one small glass. Its step scatters from glass to glass by 0.6 to 1.2 V, depending on the layer, so only the mean of many is a prediction. A state's shares are as the DFT code divides it among the atoms, and another division would give other shares.", "zero_of_the_shifts": "The blank only adds HfO₂ to HfO₂, which should shift nothing, yet its vacuum step lies 0.26 ± 0.05 V from that of the stack with no layer, for an unknown cause. So the zero of these shifts is unsure by about that much, and those from the blank were mostly more negative than the measured ones.", "threshold_shift_of_all_cells_V": {"mean": -0.882, "standard_error": 0.079, "cells": 122, "mean_from_the_stack_with_no_layer": -0.603}, "r2SCAN": {"vacuum_step_hafnia_less_silica_eV": -1.438, "slab_gap_eV": 2.479, "highest_filled_state_shares": {"O": 0.4, "Si": 0.01, "Hf": 0.02, "Ti": 0.0, "Ag": 0.56}, "lowest_empty_state_shares": {"O": 0.21, "Si": 0.01, "Hf": 0.01, "Ti": 0.74, "Ag": 0.03}, "threshold_shift_V": -0.387, "largest_force_left_eV_per_angstrom": 0.094, "dopants": {"Ag": {"effective_coordination_number": 3.17, "oxygen_bond_angstrom": 2.314, "share_of_its_oxygens_on_Si": 0.68, "share_of_its_oxygens_on_Hf": 0.53}, "Ti": {"effective_coordination_number": 4.26, "oxygen_bond_angstrom": 1.854, "share_of_its_oxygens_on_Si": 0.5, "share_of_its_oxygens_on_Hf": 0.62}}, "Si_O_Si_bridges": 43, "oxygens_on_one_Si": 11, "O_O_bonds": 0}, "structure_from_the_learned_potentials": {"cell_angstrom": [10.5, 10.5, 29.0], "elements": "O Si O O O O O O Si Si O O O Si O O O Si O O Si O O O Si Si O Si Si Si Si O O O O O O Si Si O Si O Si O O O O O Si Si O O O Si O O O Si O O Si O Si O O Si Si O O O O O Hf O O O Hf O O O O O O O O O Hf O Hf O O O O O O O Hf O O O O O Hf O Hf O O O Hf O Hf Hf Hf O O O Hf O Hf Hf O O O Hf Hf O Hf O Hf O O Hf O O O Hf O Hf Hf Hf O Hf O O O Ti O Ag O Ag Ag O Ag Ag O O Ti Ag O", "tags": "110000110001111101010001101100011000100010010101110001001001010101101000212111222211222212122122111221111212222212121111211221222122111112122111111111111111111", "positions_angstrom": [[0.115, 2.108, 12.927], [0.838, 1.094, 9.515], [7.84, 9.416, 5.913], [8.157, 5.403, 7.702], [1.144, 0.239, 6.16], [3.814, 4.537, 5.9], [7.506, 9.386, 10.297], [6.603, 1.086, 10.076], [5.002, 1.686, 6.435], [2.759, 5.348, 6.863], [5.724, 2.92, 5.689], [2.332, 3.238, 11.466], [4.633, 9.854, 10.207], [3.325, 10.236, 11.147], [7.639, 4.824, 11.757], [5.559, 7.903, 15.06], [7.448, 3.324, 9.21], [9.184, 5.336, 11.503], [1.737, 1.59, 8.282], [1.897, 0.187, 10.382], [8.158, 5.497, 6.074], [0.932, 2.723, 5.962], [3.029, 6.828, 6.281], [9.357, 5.168, 9.902], [8.36, 8.282, 11.244], [9.995, 9.21, 8.965], [9.81, 8.469, 10.362], [0.741, 3.059, 11.757], [6.322, 9.556, 6.479], [4.019, 7.942, 6.897], [8.679, 4.283, 8.752], [5.34, 5.66, 10.314], [7.049, 7.302, 11.212], [1.177, 5.092, 6.762], [6.14, 9.698, 8.097], [0.122, 8.522, 5.917], [1.764, 3.666, 14.243], [4.744, 5.787, 8.759], [5.435, 4.437, 6.144], [9.903, 0.354, 9.015], [6.382, 5.907, 11.626], [5.652, 0.36, 5.818], [0.051, 3.935, 6.539], [5.86, 6.045, 13.173], [9.838, 3.474, 7.934], [4.854, 2.975, 10.353], [8.956, 8.503, 7.953], [8.68, 9.247, 12.547], [9.857, 0.678, 16.018], [6.066, 2.437, 9.376], [4.578, 7.365, 8.333], [5.369, 8.294, 6.065], [9.338, 4.465, 5.586], [6.447, 6.636, 14.632], [8.583, 6.984, 5.674], [2.973, 9.179, 6.806], [0.202, 2.309, 10.4], [1.333, 9.26, 6.763], [5.412, 1.902, 7.98], [4.447, 3.377, 13.004], [9.041, 8.372, 6.331], [2.983, 9.05, 12.146], [1.845, 1.586, 6.662], [6.647, 5.565, 15.867], [5.596, 4.886, 7.706], [3.881, 2.7, 11.661], [6.175, 10.044, 9.68], [3.397, 1.702, 6.252], [0.992, 9.04, 18.827], [3.217, 5.222, 8.445], [0.969, 8.95, 8.32], [6.674, 5.241, 5.445], [6.421, 7.661, 23.129], [6.332, 9.337, 18.903], [10.377, 5.922, 23.502], [8.907, 1.847, 15.318], [10.11, 7.65, 19.331], [9.003, 4.304, 17.838], [2.319, 9.418, 23.549], [5.124, 9.41, 23.498], [2.638, 4.163, 21.725], [10.418, 4.174, 21.539], [9.66, 2.373, 19.852], [8.009, 7.143, 14.524], [2.32, 5.912, 23.543], [7.894, 0.664, 21.738], [6.42, 0.661, 23.125], [7.566, 9.414, 23.555], [3.005, 2.414, 17.925], [10.424, 0.665, 21.542], [1.731, 0.949, 18.574], [10.37, 2.425, 23.493], [2.643, 0.663, 21.734], [3.653, 7.618, 18.09], [5.174, 7.655, 21.54], [7.896, 7.668, 21.744], [2.597, 5.763, 18.269], [1.408, 6.283, 16.799], [0.766, 1.531, 15.794], [5.167, 4.16, 21.532], [2.314, 2.417, 23.544], [3.993, 9.442, 19.923], [10.409, 0.483, 19.34], [9.088, 5.891, 19.945], [5.442, 0.617, 19.416], [10.426, 7.679, 21.549], [2.588, 9.496, 16.119], [7.89, 4.169, 21.732], [3.758, 5.912, 22.016], [7.561, 2.414, 23.544], [9.008, 5.918, 22.028], [1.17, 4.166, 23.122], [5.353, 4.131, 19.441], [5.173, 0.657, 21.537], [9.476, 0.538, 17.577], [5.123, 5.906, 23.494], [9.502, 8.239, 14.059], [9.217, 9.415, 19.958], [1.301, 5.658, 14.993], [10.312, 4.278, 19.369], [5.119, 2.413, 23.491], [6.376, 5.929, 18.865], [3.769, 1.098, 11.956], [1.176, 7.668, 23.132], [1.17, 0.667, 23.127], [4.023, 5.879, 19.952], [3.759, 9.414, 22.021], [7.566, 5.911, 23.553], [9.003, 2.418, 22.019], [0.735, 7.27, 14.027], [10.376, 9.426, 23.513], [3.754, 2.414, 22.014], [1.063, 6.103, 19.478], [3.368, 5.458, 15.037], [8.983, 7.396, 17.678], [2.75, 9.572, 17.982], [4.227, 0.647, 17.877], [6.416, 4.162, 23.12], [5.146, 7.696, 19.424], [9.012, 9.418, 22.033], [2.644, 7.666, 21.737], [7.854, 5.834, 17.464], [10.088, 4.539, 15.125], [1.552, 3.812, 18.363], [4.084, 4.266, 17.934], [10.445, 2.844, 14.677], [6.41, 2.413, 19.066], [8.771, 0.906, 11.559], [3.556, 2.542, 15.964], [3.512, 8.508, 14.292], [7.792, 2.353, 17.348], [3.976, 2.447, 19.848], [1.146, 7.988, 11.738], [2.71, 0.649, 14.609], [10.456, 4.473, 12.055], [9.332, 6.864, 12.032], [3.559, 3.748, 14.609], [6.208, 8.831, 16.815], [9.762, 9.766, 15.26]]}, "structure_after_r2SCAN": {"cell_angstrom": [10.5, 10.5, 29.0], "elements": "O Si O O O O O O Si Si O O O Si O O O Si O O Si O O O Si Si O Si Si Si Si O O O O O O Si Si O Si O Si O O O O O Si Si O O O Si O O O Si O O Si O Si O O Si Si O O O O O Hf O O O Hf O O O O O O O O O Hf O Hf O O O O O O O Hf O O O O O Hf O Hf O O O Hf O Hf Hf Hf O O O Hf O Hf Hf O O O Hf Hf O Hf O Hf O O Hf O O O Hf O Hf Hf Hf O Hf O O O Ti O Ag O Ag Ag O Ag Ag O O Ti Ag O", "tags": "110000110001111101010001101100011000100010010101110001001001010101101000212111222211222212122122111221111212222212121111211221222122111112122111111111111111111", "positions_angstrom": [[0.064, 1.921, 12.805], [0.822, 1.096, 9.502], [7.84, 9.416, 5.913], [8.157, 5.403, 7.702], [1.144, 0.239, 6.16], [3.814, 4.537, 5.9], [7.424, 9.356, 10.351], [6.593, 1.068, 10.072], [5.002, 1.686, 6.435], [2.759, 5.348, 6.863], [5.724, 2.92, 5.689], [2.329, 3.157, 11.484], [4.58, 9.831, 10.138], [3.284, 10.184, 11.104], [7.668, 4.732, 11.734], [5.442, 7.61, 14.947], [7.448, 3.324, 9.21], [9.212, 5.251, 11.494], [1.737, 1.59, 8.282], [1.852, 0.175, 10.379], [8.158, 5.497, 6.074], [0.932, 2.723, 5.962], [3.029, 6.828, 6.281], [9.389, 5.145, 9.896], [8.327, 8.249, 11.216], [9.995, 9.21, 8.965], [9.771, 8.477, 10.362], [0.731, 2.967, 11.729], [6.322, 9.556, 6.479], [4.019, 7.942, 6.897], [8.679, 4.283, 8.752], [5.341, 5.599, 10.278], [7.105, 7.172, 11.12], [1.177, 5.092, 6.762], [6.14, 9.698, 8.097], [0.122, 8.522, 5.917], [1.675, 3.29, 14.243], [4.744, 5.787, 8.759], [5.435, 4.437, 6.144], [9.903, 0.354, 9.015], [6.405, 5.801, 11.549], [5.652, 0.36, 5.818], [0.051, 3.935, 6.539], [5.767, 5.881, 13.037], [9.838, 3.474, 7.934], [4.863, 2.951, 10.386], [8.956, 8.503, 7.953], [8.602, 9.088, 12.597], [9.78, 0.282, 15.948], [6.066, 2.426, 9.382], [4.578, 7.365, 8.333], [5.369, 8.294, 6.065], [9.338, 4.465, 5.586], [6.351, 6.354, 14.528], [8.583, 6.984, 5.674], [2.973, 9.179, 6.806], [0.206, 2.346, 10.324], [1.333, 9.26, 6.763], [5.412, 1.902, 7.98], [4.392, 3.249, 13.062], [9.041, 8.372, 6.331], [2.953, 8.966, 12.065], [1.845, 1.586, 6.662], [6.424, 5.19, 15.686], [5.596, 4.886, 7.706], [3.875, 2.615, 11.674], [6.136, 10.037, 9.68], [3.397, 1.702, 6.252], [0.492, 8.356, 18.65], [3.217, 5.222, 8.445], [0.969, 8.95, 8.32], [6.674, 5.241, 5.445], [5.893, 6.966, 22.972], [5.839, 8.69, 18.878], [9.85, 5.227, 23.345], [8.887, 1.378, 15.099], [9.652, 6.972, 19.197], [8.574, 3.636, 17.623], [1.791, 8.724, 23.392], [4.596, 8.715, 23.342], [2.11, 3.468, 21.568], [9.89, 3.479, 21.382], [9.136, 1.689, 19.708], [7.911, 6.829, 14.424], [1.792, 5.218, 23.386], [7.366, -0.031, 21.581], [5.892, -0.034, 22.968], [7.038, 8.72, 23.398], [2.434, 1.717, 17.659], [9.897, -0.03, 21.385], [1.275, 0.241, 18.508], [9.842, 1.731, 23.336], [2.116, -0.032, 21.577], [3.192, 6.931, 17.96], [4.647, 6.96, 21.384], [7.368, 6.973, 21.588], [2.102, 5.085, 18.172], [0.917, 5.754, 16.753], [0.675, 1.222, 15.965], [4.639, 3.465, 21.376], [1.786, 1.722, 23.387], [3.465, 8.761, 19.766], [9.944, -0.202, 19.217], [8.551, 5.195, 19.752], [4.883, -0.024, 19.274], [9.898, 6.984, 21.392], [2.194, 8.822, 15.976], [7.362, 3.474, 21.575], [3.23, 5.217, 21.859], [7.033, 1.72, 23.387], [8.48, 5.223, 21.872], [0.642, 3.472, 22.965], [4.803, 3.428, 19.286], [4.645, -0.038, 21.381], [9.124, 0.06, 17.41], [4.595, 5.211, 23.337], [9.444, 7.896, 13.977], [8.732, 8.732, 19.8], [1.123, 5.274, 14.921], [9.812, 3.578, 19.206], [4.591, 1.718, 23.334], [5.84, 5.239, 18.718], [3.78, 1.015, 11.914], [0.648, 6.973, 22.975], [0.643, -0.028, 22.97], [3.503, 5.191, 19.809], [3.232, 8.719, 21.864], [7.038, 5.216, 23.396], [8.476, 1.724, 21.862], [0.68, 6.903, 13.957], [9.848, 8.731, 23.356], [3.226, 1.719, 21.858], [0.564, 5.392, 19.392], [3.157, 5.067, 15.225], [8.498, 6.793, 17.577], [2.277, 8.863, 17.851], [3.717, -0.022, 17.7], [5.888, 3.467, 22.964], [4.67, 7.01, 19.28], [8.484, 8.723, 21.876], [2.117, 6.971, 21.58], [7.426, 5.211, 17.424], [9.903, 4.127, 14.95], [1.045, 3.147, 18.208], [3.54, 3.569, 17.791], [10.366, 2.472, 14.619], [5.894, 1.741, 18.914], [8.68, 0.811, 11.773], [3.408, 1.983, 15.815], [3.35, 7.966, 14.143], [7.381, 1.668, 17.233], [3.435, 1.751, 19.672], [1.17, 7.803, 11.721], [2.805, 0.07, 14.79], [10.472, 4.384, 12.066], [9.381, 6.78, 12.002], [3.452, 3.391, 14.665], [5.892, 8.32, 16.811], [9.864, 9.381, 15.187]]}, "run_times": ["melt and quench of 2 cells with the learned potential PET-MAD, 64 runs (159 atoms): 2,038 to 5,096 s each on 4 vCPUs (AMD EPYC, Intel Xeon).", "r²SCAN relaxation, 122 runs (159 atoms): 91 to 1,051 s each on 16 vCPUs (AMD EPYC, Intel Xeon).", "HSE06 single point, 4 runs (159 atoms): 439 to 852 s each on 16 vCPUs (AMD EPYC, Intel Xeon)."]}